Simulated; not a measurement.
{"formula": "Ca2TiTaO6", "space_group": "C2/m", "property": "band gap and magnetic moments under pressure", "method": {"name": "r²SCAN+U (U = 1.4 eV on Ti), from cells of slightly less and more volume with the shape and atoms relaxed, at 0 K", "program": "dft", "known_error": "In our tests of r²SCAN on nine mostly stiff crystals without moments, the gap's dE/d ln V was on average 1.0 eV from the measured one and its dE/dP 7 meV per GPa, though a soft crystal's error per GPa can be many times that, and those tests say nothing of a magnet's slopes."}, "notes": ["The slopes leave out spin–orbit coupling, which can change them.", "The remaining notes are on the crystal's structure and ground state.", "r²SCAN+U can choose the wrong magnetic order, or give one to a crystal that really has none.", "A U can give moments to a compound with one d electron that really has none, as it does the metal SrVO₃, and VO₂, whose ions really pair."], "caution": "The crystal's structure or ground state is in some doubt; see the notes after the results.", "structure": {"cell": {"a": 9.51, "b": 5.59, "c": 5.57, "beta": 126.03}, "sites": [["Ca", "4i", 0.25, 0, 0.7695], ["Ti", "2a", 0, 0, 0], ["Ta", "2d", 0, 0.5, 0.5], ["O", "4i", 0.2504, 0, 0.3496], ["O", "8j", 0.0551, 0.2539, 0.7984]], "relaxed_in": "r²SCAN+U (U = 1.4 eV on Ti)", "starting_structure": "a calculated one from the Alexandria database"}, "values": {"gap_slope_with_pressure_meV_per_GPa": -21.2, "gap_slope_with_log_volume_eV": 3.69, "least_direct_gap_slope_with_log_volume_eV": 2.6, "log_moment_slope_with_log_volume": 0.4, "hydrostatic_bulk_modulus_GPa": 174}, "ground_state": {"method": "r²SCAN+U", "program": "dft", "energy_above_hull_meV_per_atom": 8, "band_gap_eV": 0.82, "band_gap_with_spin_orbit_eV": 0.81, "magnetic_order": "antiferromagnetic"}, "notes_on_the_results": {"notes": ["With 2% less and more volume (steps of 0.02 in ln V), and the shape and atoms relaxed, in the same magnetic order, the pressure changes by +3.63 and −3.33 GPa, which is a bulk modulus of 174 GPa. Each 1% of volume changes a by 0.34%, b by 0.40% and c by 0.26%, and the angles too.", "The r²SCAN+U gap changes by −74 meV when squeezed and by +73 meV when stretched, so dE/d ln V is 3.69 eV and dE/dP is −21.2 meV per GPa.", "The least direct gap changes by −52 meV when squeezed and by +52 meV when stretched, so its dE/d ln V is 2.60 eV and its dE/dP is −14.9 meV per GPa.", "The integral of the spin density's size, which is 0.10 μB per atom, changes by −0.81% when squeezed and by +0.78% when stretched, so d ln m/d ln V is 0.40.", "The remaining notes are on the crystal's structure and ground state.", "The crystal lies 8 meV per atom above another structure of this formula, one from the Materials Project in space group P2_1/m."]}, "run_times": {"this_property": ["r²SCAN+U relaxation in a fixed cell, 9 runs (20 atoms, 150 k-points, spin-polarised): from 35 s (1 step) to 2.2 min (4 steps) on 16 vCPUs (AMD EPYC), summing to 13 min.", "r²SCAN+U single point with band energies, 3 runs (20 atoms, 150 k-points, spin-polarised): from 37 s (bands at 63 k-points) to 55 s (bands at 101 k-points) on 16 vCPUs (AMD EPYC), summing to 2.2 min.", "Together these used 4.1 vCPU-hours."]}}